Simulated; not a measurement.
{"material": "amorphous Al oxynitride with 43% N", "nominal_atomic_percent": {"Al": 44.75, "N": 23.76, "O": 31.49}, "how_its_cells_were_made": "The learned potential PET-MAD-S 1.6 cooled 6 melts of about 98 atoms (starting temperature 3400 to 4100 K) at 76 to 270 K/ps, with its pressure corrected to DFT's, to 45% of their starting temperature, and then to 300 K in a few ps. VASP, in r²SCAN+rVV10 without spin, then relaxed each glass's atoms and volume at 0 K. Springs kept the hot anions from pairing. So fast a quench leaves more disorder than a real glass has, and the composition may really crystallise or unmix.", "cell": "Number 5 of 6. One cell's values scatter about the glass's.", "atoms_in_the_cell": {"Al": 46, "N": 24, "O": 33}, "structure": {"method": "A learned potential's quench, last relaxed in r²SCAN+rVV10 by our DFT code.", "cubic_cell_side_angstrom": 10.406, "positions_angstrom": {"Al": [[8.57, 0.96, 4.27], [5.43, 1.75, 9.4], [4.01, 3.94, 7.67], [1.52, 4.78, 2.0], [4.48, 7.07, 8.4], [8.96, 9.64, 9.01], [6.85, 4.77, 7.93], [6.17, 9.76, 7.18], [8.34, 4.5, 2.47], [4.03, 9.13, 0.36], [9.19, 9.08, 6.38], [9.92, 4.85, 7.54], [8.3, 7.35, 1.08], [5.1, 4.14, 2.37], [6.0, 4.96, 5.09], [3.9, 10.37, 8.21], [2.38, 0.19, 5.31], [8.69, 3.45, 5.03], [0.29, 2.35, 9.47], [5.92, 2.22, 6.3], [2.48, 5.77, 6.57], [3.21, 3.18, 4.65], [7.95, 2.21, 9.84], [1.55, 5.43, 9.18], [1.23, 7.74, 1.66], [8.23, 6.42, 5.49], [9.73, 0.71, 1.47], [9.06, 1.59, 6.82], [1.24, 2.67, 6.47], [1.57, 10.34, 10.3], [3.17, 2.81, 0.24], [6.89, 9.6, 2.19], [5.58, 7.33, 2.28], [6.05, 1.89, 1.77], [1.28, 10.11, 7.49], [9.54, 8.64, 3.33], [9.83, 5.2, 0.25], [5.03, 7.74, 5.41], [7.59, 7.3, 8.4], [3.54, 6.08, 0.7], [6.48, 5.18, 10.41], [4.95, 0.37, 4.28], [0.85, 2.38, 3.49], [3.25, 6.04, 3.72], [2.0, 10.03, 2.7], [0.98, 7.86, 4.96]], "N": [[5.6, 1.01, 7.69], [8.62, 10.23, 2.68], [9.52, 0.25, 5.64], [8.37, 5.82, 7.34], [9.88, 3.37, 6.44], [8.1, 5.56, 0.83], [2.42, 6.39, 2.13], [9.45, 7.74, 5.07], [2.69, 3.88, 6.4], [4.48, 2.66, 1.46], [2.07, 3.69, 3.24], [2.33, 9.26, 1.11], [6.12, 6.25, 8.86], [6.85, 3.57, 9.39], [5.67, 4.04, 6.72], [5.47, 8.88, 1.37], [7.58, 2.04, 5.54], [0.06, 4.17, 9.23], [7.72, 8.91, 7.51], [1.67, 1.77, 4.96], [0.98, 8.72, 3.38], [7.92, 4.95, 4.32], [5.23, 5.68, 1.34], [4.51, 4.64, 4.05]], "O": [[10.17, 10.19, 10.38], [0.86, 0.99, 2.33], [2.48, 4.52, 0.32], [2.27, 9.68, 8.85], [4.29, 0.35, 9.93], [3.72, 7.46, 10.0], [3.97, 6.9, 6.59], [6.14, 0.63, 3.03], [0.96, 5.95, 7.5], [1.75, 1.77, 10.32], [4.66, 1.94, 5.0], [10.16, 4.56, 1.89], [6.76, 1.21, 0.29], [5.53, 9.48, 5.43], [10.22, 9.19, 7.87], [6.88, 3.41, 2.29], [8.6, 1.13, 8.55], [3.28, 5.47, 8.44], [1.65, 9.11, 6.01], [3.34, 10.25, 3.85], [2.0, 6.41, 4.97], [9.43, 2.53, 3.62], [2.93, 0.57, 6.9], [6.44, 6.7, 5.53], [8.28, 8.16, 9.91], [9.82, 7.66, 1.84], [0.73, 6.46, 0.0], [7.36, 7.8, 2.59], [4.53, 7.37, 3.76], [0.68, 1.52, 7.86], [9.4, 2.18, 0.44], [4.03, 2.88, 9.07], [4.86, 8.83, 7.99]]}}, "density": {"method": "The volume that VASP's r²SCAN+rVV10 gave after the learned potential's quench.", "known_error": "It was 4% from the measured density (root mean square) in 45 oxide glasses and dense films.", "g_per_cm3": 3.1}, "thermal_conductivity": {"method": "Calculated by the harmonic theory of Allen and Feldman, in r²SCAN+rVV10 without spin, by our plane-wave PAW DFT code. That relaxed the cell's atoms again at its volume, to 0.003 eV/Å, and found its force constants by perturbation theory, at 500 eV and Γ. They were interpolated to 4×4×4 wavevectors, with the long-ranged forces of the Born charges. A mode's diffusivity sums its couplings to the others by the heat flux, and we gave that sum's delta function a Gaussian's standard deviation of 1.6 meV, which is four spacings of the lower half of the modes. The modes have Bose–Einstein statistics, and the structure is frozen at every temperature. Anharmonicity, the long free paths of sound waves, any electrons' heat and a film's interfaces are left out.", "known_error": "It usually reads low, and it failed its check on films. For about 55 bulk oxide glasses at room temperature, it gave a median 0.8 of the measured value, and 0.65 to 1.1 for eight in ten. About a quarter of those were measured as diffusivities, which we multiplied by our own heat capacities. For 19 oxide and nitride films the median was 0.8 too, but that range was 0.5 to 1.6, and it predicted the changes between one laboratory's films no better than assuming none. In–Zn and In–Ga–Zn oxides read 0.45 to 0.75, and no oxide of Hf or Zr could be checked. Other temperatures are nearly unchecked, and the cold values can be much lower still, as Si₃N₄'s was at 100 K.", "cautions": ["Some of these results are doubtful; see the notes after them."], "at_300_k_w_per_m_k": 1.53, "along_x_y_and_z_at_300_k_w_per_m_k": [1.6, 1.41, 1.59], "by_temperature_w_per_m_k": {"100 K": 0.561, "150 K": 0.914, "200 K": 1.19, "250 K": 1.39, "300 K": 1.53, "400 K": 1.72, "500 K": 1.83, "600 K": 1.89}, "notes_on_the_results": {"cautions": ["In this cell, halving or doubling the Gaussian changes the value at 100 K by 13%."]}}, "dielectric_response": {"method": "Perturbation theory in r²SCAN+rVV10 by our DFT code, on a shifted 2×2×2 mesh, with the ions' part from the harmonic modes at Γ. One soft mode can dominate that part in a cell.", "known_error": "These weren't themselves checked against measurements. In 356 oxide cells both constants were a median 2% above those of a method in VASP, whose static constant erred by about 25% against measured oxides. That one was 1.6 to 1.8 times too high for five of nine films with much La or Zr, and only 0.4 to 0.6 of the four highest measured constants, those of Nb₂O₅, SrTa₂O₆, LaLuO₃ and a bismuth borate.", "electronic_dielectric_constant": 3.48, "static_dielectric_constant": 9.14, "mean_born_charges_e": {"Al": 2.66, "N": -2.31, "O": -2.02}}, "notes_on_the_results": {"remarks": ["1 of the 6 melts showed Bragg peaks at first, and ended amorphous only when cooled again, faster."]}, "run_times": ["r²SCAN+rVV10 relaxation, perturbation theory with a field and Allen–Feldman sums in our DFT code (103 atoms): 372 s on 16 vCPUs (AMD EPYC)."]}